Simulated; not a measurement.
{"property": "binding energies and charge levels of a defect pair", "host": "crystalline InGaZnO₄, with Ga and Zn ordered in rows", "formula": "InGaZnO4", "space_group": "P2/m", "defect": "W on a site of In next to Zn on a site of Ga", "symbol": "W_In–Zn_Ga", "method": "The defects' values and the gaps are calculated by DFT, and not measured. The main ones are the hybrid HSE06's, with PBE0's and r²SCAN's beside them where those were obtained. The program is the DFT code, a plane-wave PAW code, at 420 eV, with one mean-value k-point in each supercell. In every functional the cell is held at r²SCAN's lattice, and the host's sites and the distances between them are r²SCAN's. At each charge r²SCAN relaxed many starts in the small cell (sites, bonds made or broken, spins and random moves), and the best of those in the main cell. HSE06 then relaxed the best few at the charges that might be stable, with further starts where a carrier might settle on one atom. PBE0, whose gap is wider, relaxed HSE06's lowest states again. Charged cells have Kumagai and Oba's correction (Phys. Rev. B 89, 195205), by our own code, with the static permittivity. Band edges are the perfect crystal's in the same functional, a hybrid's from a coarse mesh plus r²SCAN's change to a fine one, and they aren't shifted to the measured gap. As a check of the size, r²SCAN's lowest structures were relaxed again in the large cell. There is no spin–orbit coupling, dispersion term or vibrational energy. Each run's spin is collinear and fixed. Open shells with no net spin were tried only on dangling bonds in a covalent crystal, or where some moments had turned over by themselves. Holes on separate anions were mostly tried only with parallel spins, so their net spin is undecided.", "known_error": "Against 60 measured levels of pairs, most of them in Si and none a deep one in an oxide, this method's HSE06 missed by 0.09 eV on average and by at most 0.42, so close levels or spins may be in the wrong order, and 14 of the 60 came out metastable or at or beyond a band's edge. Against 18 measured binding energies HSE06 missed by 0.21 eV on average and by at most 0.74, nearly always binding too strongly. Other functionals' values weren't checked against measurements. Levels in wide-gap oxides and nitrides are probably less sure, since they move with the share of exact exchange. The large cell moved about 95% of r²SCAN's levels and bindings by 0.09 eV or less, though it tends to move a layered host's further. Searching 61 defects again, with three times the random moves, found a lower state in HSE06 for 5 of them, by 0.2 to 0.5 eV, and at 7 of 183 stable charges.", "definitions": "The two parts are nearest neighbours of their kinds of site, and an interstitial lies beside its partner or on an atom beside it. A binding energy is the separate parts' energy less the pair's, so it's positive where they attract. At a fixed charge the parts share it in the cheapest way that their counted states allow, which may leave a hole (h⁺) or an electron (e⁻) to the crystal. At a given Fermi level each has its own stable charge, and electrons come and go at that level. A neutral defect is the lowest of its neutral state and its charged ones with their carriers given to the crystal, at the band's edge or self-trapped. Each charge has the lowest sites, shape and spin that were found for it, so a level may join states on unlike sites. Levels are thermodynamic. Stable charges, structures and unlabelled values are HSE06's. A level at or just beyond an edge is of a localised state, and may lie inside the real gap, above all where HSE06's is too narrow. Another functional's values are for the same charges, from its own valence band, and may lie outside its own gap. They're left out where no such state was obtained in it, or its lowest isn't counted. A state isn't counted if a carrier has over 30% of its weight spread on the far half of the atoms, so shallow, hydrogen-like levels are missing, and such a donor or acceptor shows as charged across the gap. Nor is one in which the host breaks down at an extreme charge, by joining its anions with more holes than the parts bring or by further atoms leaving their sites, though most that have a milder charge's shape do count, as do most pairs with v_O at +2. Such states weren't searched in full. A state's energy is its cell's less the perfect cell's, with its electrons exchanged at the valence band's top and no reservoir for its atoms. Its nearest atoms are in Å from its middle. An atom's moment is the spin in its share of the cell, which can be a neighbour's dangling bond's. A small v is a vacancy.", "notes_with_values_in_HSE06_unless_they_name_another_method": ["Some of these results are doubtful; see the notes after them."], "band_gap_eV": {"HSE06": 2.98, "PBE0": 3.68, "r2SCAN": 1.78}, "binding_energies": {"at_fixed_charge": [{"reaction": "W_In(+3) + Zn_Ga(-1) → W_In–Zn_Ga(+2)", "binding_eV": {"HSE06": 0.95, "PBE0": 0.95, "r2SCAN": 0.96, "r2SCAN_in_the_large_cell": 0.99}}, {"reaction": "W_In(+2) + Zn_Ga(-1) → W_In–Zn_Ga(+1)", "binding_eV": {"HSE06": 0.63, "PBE0": 0.63, "r2SCAN": 0.62, "r2SCAN_in_the_large_cell": 0.62}}, {"reaction": "W_In(+1) + Zn_Ga(-1) → W_In–Zn_Ga(0)", "binding_eV": {"HSE06": 0.32, "PBE0": 0.32, "r2SCAN": 0.32, "r2SCAN_in_the_large_cell": 0.32}}], "by_fermi_level_in_HSE06": [{"fermi_level": "the valence band's top", "reaction": "W_In(+3) + Zn_Ga(+1) + 2 e⁻ → W_In–Zn_Ga(+2)", "binding_eV": {"HSE06": 0.29}}, {"fermi_level": "mid-gap", "reaction": "W_In(+3) + Zn_Ga(-1) → W_In–Zn_Ga(+2)", "binding_eV": {"HSE06": 0.95}}, {"fermi_level": "the conduction band's bottom", "reaction": "W_In(+1) + Zn_Ga(-1) → W_In–Zn_Ga(0)", "binding_eV": {"HSE06": 0.32}}], "between_neutral_defects_in_HSE06": {"binding_eV": {"HSE06": 2.69}, "with_their_carriers_in_the_crystal": ["W_In(+1)"]}}, "stable_charges_in_HSE06": [2, 1, 0], "charge_transition_levels": [{"transition": "(+2/+1)", "above_valence_band_eV": {"HSE06": 2.36, "PBE0": 2.73, "r2SCAN": 1.56, "r2SCAN_in_the_large_cell": 1.52}, "below_conduction_band_in_HSE06_eV": 0.62}, {"transition": "(+1/0)", "above_valence_band_eV": {"HSE06": 2.9, "PBE0": 3.28, "r2SCAN": 2.08, "r2SCAN_in_the_large_cell": 2.09}, "below_conduction_band_in_HSE06_eV": 0.08}], "parts_alone": {"W_In": {"stable_charges_in_HSE06": [3, 2, 1], "charge_transition_levels": [{"transition": "(+3/+2)", "above_valence_band_eV": {"HSE06": 2.03, "PBE0": 2.41, "r2SCAN": 1.22, "r2SCAN_in_the_large_cell": 1.14}, "below_conduction_band_in_HSE06_eV": 0.95}, {"transition": "(+2/+1)", "above_valence_band_eV": {"HSE06": 2.59, "PBE0": 2.97, "r2SCAN": 1.79, "r2SCAN_in_the_large_cell": 1.79}, "below_conduction_band_in_HSE06_eV": 0.39}]}, "Zn_Ga": {"stable_charges_in_HSE06": [1, 0, -1], "charge_transition_levels": [{"transition": "(+1/0)", "above_valence_band_eV": {"HSE06": 0.05, "PBE0": 0.43, "r2SCAN": -0.11}, "below_conduction_band_in_HSE06_eV": 2.93}, {"transition": "(0/-1)", "above_valence_band_eV": {"HSE06": 0.61, "PBE0": 1.0, "r2SCAN": 0.21, "r2SCAN_in_the_large_cell": 0.2}, "below_conduction_band_in_HSE06_eV": 2.37}]}}, "states": [{"method": "HSE06", "charge": 3, "stable_for_fermi_levels_eV": null, "net_spin_μB": 1, "structure": "One W lies on a 6-fold site of In, with 6 O at 1.83 to 2.05 Å. One Zn lies on a 5-fold site of Ga, with 5 O at 1.95 to 2.22 Å. Those two atoms are 3.60 Å apart. Of the host's other atoms, these have drawn together: In–O from 3.38 to 2.38 Å. Its largest moments, in μB, are 0.24 on O, 0.24 on O and 0.12 on O.", "energy_eV": {"HSE06": -4322.801}, "of_which_Kumagai_Oba_correction_eV": 1.019}, {"method": "HSE06", "charge": 2, "stable_for_fermi_levels_eV": [0.0, 2.36], "net_spin_μB": 0, "structure": "One W lies on a 6-fold site of In, with 6 O at 1.81 to 2.08 Å. One Zn lies on a 5-fold site of Ga, with 5 O at 1.96 to 2.19 Å. Those two atoms are 3.66 Å apart. Of the host's other atoms, these have drawn together: In–O from 3.38 to 2.39 Å.", "energy_eV": {"HSE06": -4323.025}, "of_which_Kumagai_Oba_correction_eV": 0.467, "nearest_atoms": ["W 0.79 -0.46 -1.59", "Zn -0.79 0.46 1.59", "O -0.43 0.41 -0.57", "O -0.53 -1.27 -2.62", "O 0.97 -2.04 -0.58", "O -2.48 -0.50 1.80", "O -0.85 2.42 1.66", "O 0.89 -0.58 1.80", "O 2.34 0.38 -0.66", "O 0.88 1.18 -2.73", "O 2.32 -1.30 -2.72", "O -0.86 0.43 3.75", "Ga -2.45 -0.51 3.84", "O -0.72 -3.29 1.14"], "next_state_found": {"method": "HSE06", "higher_by_eV": {"HSE06": 0.05}, "net_spin_μB": 0, "structure": "One W lies on a 6-fold site of In, with 6 O at 1.83 to 2.09 Å. One Zn lies on a 5-fold site of Ga, with 5 O at 1.95 to 2.23 Å. Those two atoms are 3.70 Å apart. Of the host's other atoms, these have drawn together: O–In from 3.38 to 2.28 Å and In–O from 3.38 to 2.37 Å."}}, {"method": "HSE06", "charge": 1, "stable_for_fermi_levels_eV": [2.36, 2.9], "net_spin_μB": 1, "structure": "One W lies on a 6-fold site of In, with 6 O at 1.86 to 2.07 Å. One Zn lies on a 5-fold site of Ga, with 5 O at 1.96 to 2.25 Å. Those two atoms are 3.68 Å apart. Its largest moments, in μB, are 0.75 on W.", "energy_eV": {"HSE06": -4320.667}, "of_which_Kumagai_Oba_correction_eV": 0.138, "nearest_atoms": ["W -0.01 0.94 -1.58", "Zn 0.01 -0.94 1.58", "O 0.02 -0.67 -0.65", "O -1.67 -1.91 1.82", "O 1.67 -1.97 1.68", "O -0.03 1.02 1.77", "O -0.02 2.59 -2.69", "O 1.51 1.82 -0.63", "O -1.50 1.80 -0.54", "O -1.56 0.11 -2.61", "O 1.53 0.12 -2.70", "O -0.04 -0.98 3.77", "Ga -1.65 -1.90 3.88"], "next_state_found": {"method": "HSE06", "higher_by_eV": {"HSE06": 0.03}, "net_spin_μB": 1, "structure": "One W lies on a 6-fold site of In, with 6 O at 1.96 to 2.06 Å. One Zn lies on a 5-fold site of Ga, with 5 O at 1.96 to 2.25 Å. Those two atoms are 3.66 Å apart. Its largest moments, in μB, are 0.73 on W."}}, {"method": "HSE06", "charge": 0, "stable_for_fermi_levels_eV": [2.9, 2.98], "net_spin_μB": 2, "structure": "One W lies on a 6-fold site of In, with 6 O at 2.02 to 2.14 Å. One Zn lies on a 5-fold site of Ga, with 5 O at 1.97 to 2.34 Å. Those two atoms are 3.62 Å apart. Its largest moments, in μB, are 1.50 on W.", "energy_eV": {"HSE06": -4317.766}, "of_which_Kumagai_Oba_correction_eV": 0, "nearest_atoms": ["W 0.82 0.48 1.54", "Zn -0.82 -0.48 -1.54", "O 0.84 0.49 -1.97", "O -2.51 0.54 -1.80", "O -0.79 -2.45 -1.81", "O -0.73 1.34 2.50", "O 0.79 -1.31 2.50", "O 0.90 2.25 0.55", "O 2.40 -0.35 0.56", "O -0.75 -0.44 0.53", "O 2.43 1.40 2.61", "O -0.80 -0.46 -3.88"], "next_state_found": {"method": "HSE06", "higher_by_eV": {"HSE06": 0.06}, "net_spin_μB": 2, "structure": "One W lies on a 6-fold site of In, with 6 O at 2.00 to 2.12 Å. One Zn lies on a 5-fold site of Ga, with 5 O at 1.97 to 2.29 Å. Those two atoms are 3.62 Å apart. Its largest moments, in μB, are 1.52 on W."}}], "search": {"charges_tried": [-2, -1, 0, 1, 2, 3, 4], "r2SCAN_relaxations_in_the_small_cell": 400, "r2SCAN_relaxations_in_the_main_cell": 34, "HSE06_relaxations": 10}, "host_crystal": {"lattice": "relaxed in r²SCAN", "primitive_cell_Å": ["6.6339 0.0247 0.0277", "-1.6478 2.8541 0.0000", "1.6985 0.9806 8.6079"], "atoms_Å": ["Ga 1.6543 2.8578 0.0470", "In 1.6927 2.8800 5.5759", "Ga 0.0327 1.9216 2.4968", "O 1.6350 2.8467 2.2002", "O 0.0520 1.9327 0.3436", "O 6.6606 1.9428 4.4664", "O 5.0066 0.9878 6.7130", "Zn 1.6929 0.9774 8.5639", "In 5.0097 2.8923 5.5897", "Zn 3.3403 1.9285 2.5878", "O 5.0529 2.9173 2.3209", "O 3.2680 1.8868 0.2505", "O 3.3670 1.9440 4.5695", "O 1.6662 0.9620 6.5822"], "static_permittivity_in_r2SCAN_xx_yy_zz": [9.2, 9.1, 17.2], "supercells": {"small": {"atoms": 84, "nearest_image_Å": 9.9}, "main": {"atoms": 168, "nearest_image_Å": 13.2, "matrix": [[-2, -3, 1], [0, 3, -1], [-1, -3, -1]], "k_point": [0.147, 0.187, -0.292]}, "large": {"atoms": 336, "nearest_image_Å": 17.3}}}, "notes_on_the_results": {"notes_with_values_in_HSE06_unless_they_name_another_method": ["W_In(+3) fits a point charge poorly, so its correction may be off by 0.2 eV, by a rough estimate."]}, "run_times": ["search of many r²SCAN relaxations, four at a time, in the small cell, 11 runs (84 atoms): 941 to 4,199 s each on 16 vCPUs (AMD EPYC).", "r²SCAN relaxation, in the main cell, 35 runs: 84 to 442 s each on 8 vCPUs (AMD EPYC).", "HSE06 band edges, in the primitive cell (14 atoms): 20 s on 32 vCPUs (AMD EPYC).", "r²SCAN band edges, in the primitive cell, 2 runs (14 atoms): 8 to 75 s each on 32 vCPUs (AMD EPYC).", "HSE06 relaxation, in the main cell, 11 runs: 7 to 26 s each on one H100.", "r²SCAN relaxation, in the large cell: 64 s on 32 vCPUs (AMD EPYC).", "r²SCAN relaxation, in the large cell, 3 runs: 7 to 12 s each on one H100.", "PBE0 relaxation, in the main cell, 4 runs: 7 to 13 s each on one H100.", "PBE0 band edges, in the primitive cell (14 atoms): 19 s on 32 vCPUs (AMD EPYC)."]}